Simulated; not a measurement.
{"formula": "YTiIr", "space_group": "P4/nmm", "property": "orbital make-up of the electronic states", "method": {"name": "r²SCAN, with Löwdin's projections of the states", "program": "our DFT code", "known_error": "In our tests on 61 crystals, our DFT code and VASP agreed within 0.05 eV on a centre and 1 point on a share nine times in ten, but another choice of orbitals often changes a share by 10 to 60% of itself, and typically moves a centre by 0.1 eV, or by 0.3 for an early metal's d and 0.7 for a metal's p."}, "notes": ["Our DFT code projects the states on free atoms' orbitals, made orthogonal by Löwdin's method, and our own script averages over energy, so counts and shares are approximate.", "A shell's centre is the mean energy of the middle 80% of its filled states, over all its element's atoms, and its marks are the means around their 10% and 90% points. Its count includes its share of the bonds, so a formally empty shell has one too.", "Energies are from the Fermi level, and states are counted down to −12 eV, or −17 for Y 4d and Ti 3d. A shell may have gaps between its marks, so its centre is a mean and needn't be a level. Weight in a distant band can pull a mark far out, and the centre too.", "Densities of states are of both spins, and are converged to about 5%, except beside narrow peaks and in dips. Those at the Fermi level are averaged over about 0.1 eV, so beside a steep edge they take in its tail.", "The rest of the states lies in shells that aren't named, such as most elements' outer s, or in no orbital, as between the atoms. Most metals' empty p shells aren't projected on, so their neighbours' counts and shares take in part of that weight.", "The d shell of Y is wide enough to take in part of the neighbours' states, so its weight in the filled states and at the Fermi level can be too high.", "These states are calculated without spin–orbit coupling, which would split Ir 5d."], "caution": "The crystal's structure or ground state is in some doubt; see the notes after the results.", "structure": {"origin_choice": 2, "cell": {"a": 4.361, "c": 6.602}, "sites": [["Y", "2c", 0.25, 0.25, 0.3577], ["Ti", "2a", 0.75, 0.25, 0], ["Ir", "2c", 0.25, 0.25, 0.7995]], "relaxed_in": "r²SCAN", "starting_structure": "a calculated one from the Alexandria database"}, "values": {"filled_shells": {"Y 4d": {"electrons_per_atom": 2.0, "centre_eV": -1.92, "lower_mark_eV": -4.2, "upper_mark_eV": -0.1}, "Ti 3d": {"electrons_per_atom": 2.9, "centre_eV": -2.17, "lower_mark_eV": -3.9, "upper_mark_eV": -0.2}, "Ir 5d": {"electrons_per_atom": 8.0, "centre_eV": -3.11, "lower_mark_eV": -3.9, "upper_mark_eV": -2.2}}, "states_at_the_fermi_level_per_eV_per_atom": 1.31, "mean_states_per_eV_per_atom_in_ranges_from_the_fermi_level": {"−1.5 to 0 eV": 0.7, "−0.3 to 0 eV": 1.42, "0 to 0.3 eV": 1.23, "0 to 1.5 eV": 0.92}, "shares_at_the_fermi_level_percent": {"Y 4d": 37, "Ti 3d": 36, "Ir 5d": 7, "the rest": 20}, "states_at_the_fermi_level_per_eV_per_atom_of_its_element": {"Y 4d": 1.45, "Ti 3d": 1.42, "Ir 5d": 0.29}}, "ground_state": {"method": "r²SCAN", "program": "our DFT code", "energy_above_hull_meV_per_atom": 34, "magnetic_order": "none"}, "notes_on_the_results": {"notes": ["Within 1.5 eV of the Fermi level the density of states, per eV and atom and averaged over about 0.1 eV, is highest (2.10) at the upper end of that range. Within 1.5 eV of the Fermi level it is lowest (0.18) at −0.85 eV.", "The remaining notes are on the crystal's structure and ground state.", "The crystal lies 34 meV per atom above another structure of this formula, one from our own calculations in space group Pnma."]}, "run_times": {"this_property": ["Our DFT code, r²SCAN single point with density of states (6 atoms, 384 k-points, 2,250-point k-mesh for the density of states): 37 s on 4 vCPUs (AMD EPYC)."]}}